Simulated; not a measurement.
{"formula": "CsEr6CI12", "space_group": "R-3", "property": "refractive index and optical absorption", "method": {"name": "r²SCAN+rVV10 by independent particles, moved to HSE06's gap, without excitons, local fields, phonons or spin–orbit coupling", "program": "our DFT code", "known_error": "We have no test on magnets or with 4f electrons held in the core, and in our tests on 54 other crystals with direct gaps over 1.2 eV, it missed the refractive index measured below the gap by 3% on average."}, "notes": ["The onsets share the error of HSE06's gap. We have no test on such magnets, and in our tests on 44 magnetic insulators of 3d metals HSE06 missed the measured gap by 0.7 eV on average.", "The remaining notes are on the crystal's structure and ground state.", "Er is calculated as trivalent, with its 4f electrons held in the core, so their moment and levels are left out. Its PAW file is pslibrary's, regenerated with an added f projector that was set by agreement with VASP.", "The ground state's values with spin–orbit coupling are our DFT code's without it, plus the changes that VASP finds in r²SCAN, since our DFT code can't add it with our PAW files that hold 4f electrons in the core.", "r²SCAN+rVV10 can choose the wrong magnetic order, or give one to a crystal that really has none."], "caution": "The crystal's structure or ground state is in some doubt; see the notes after the results.", "structure": {"cell": {"a": 10.992, "c": 20.319}, "sites": [["Cs", "3a", 0, 0, 0], ["Er", "18f", 0.041, 0.2014, 0.43], ["C", "3b", 0, 0, 0.5], ["I", "18f", 0.0471, 0.241, 0.6707], ["I", "18f", 0.049, 0.2362, 0.1647]], "relaxed_in": "r²SCAN+rVV10", "starting_structure": "a measured one from the Crystallography Open Database"}, "values": {"refractive_index_at_long_wavelengths": 2.63, "electronic_permittivity": 6.91, "refractive_index_at_589_nm": 2.72, "refractive_index_at_589_nm_by_polarisation": {"across c": 2.75, "along c": 2.66}, "birefringence_at_long_wavelengths": 0.162, "birefringence_at_589_nm": 0.094, "abbe_number": null, "onset_of_direct_absorption_at_1_per_μm_eV": 0.97, "onset_above_band_gap_eV": 0.05, "onset_of_direct_absorption_at_10_per_μm_eV": 1.01, "direct_absorption_at_589_nm_per_μm": 0, "efficiency_of_an_ideal_solar_cell_0.5_μm_thick_by_direct_absorption_percent": 19.0}, "ground_state": {"method": "r²SCAN+rVV10", "program": "our DFT code", "energy_above_hull_meV_per_atom": 3, "magnetic_order_without_4f_moments": "antiferromagnetic"}, "notes_on_the_results": {"notes": ["Every transition is moved up by 0.28 eV, which makes the least direct gap 0.94 eV, as in HSE06. That is also its band gap, to within 0.02 eV.", "The transition across r²SCAN+rVV10's least direct gap is forbidden or nearly so: its Kane energy 2|p|²/m is under 0.01 eV. The first transition at that point whose mean Kane energy is 1 eV or more lies 1.49 eV higher. But absorption is strong just above that gap, so the transition across the least direct gap doesn't describe the edge.", "Up to 8 eV, the mean ε₂, smoothed by 0.1 eV, has 5 peaks, of which the lowest in energy and the most prominent are 7.2 at 1.1 eV, 5.8 at 2.4 eV, 2.2 at 3.5 eV and 6.9 at 5.7 eV.", "The mean index doesn't rise from 656 nm to 486, where it is 2.45 and 2.39, so it has no Abbe number.", "Sunlight (AM1.5G) offers 52.0 mA/cm² above the band gap of 0.92 eV, of which a film 500 nm thick on a mirror, with no reflection at its front, absorbs 33.2. With only the radiative loss of a perfect absorber with that gap, a film's efficiency would be 19.0%.", "In a magnet one shift for all transitions is crude, and those within an ion's own shell, which colour many such crystals, are missing. If p, d or f levels of I form a band edge, spin–orbit coupling mixes them, which can brighten a weak or forbidden transition, though not one that parity forbids. The 4f electrons of Er are held in the core, so every transition from or to them is missing, and the real crystal can absorb light below these onsets.", "The remaining notes are on the crystal's structure and ground state.", "Where a spin is spread over several atoms, as here, the gap in r²SCAN+rVV10 was typically about half of HSE06's in our tests."]}, "run_times": {"this_property": ["Our DFT code, HSE06 single point with band energies (40 atoms, 4 k-points, bands at 3 k-points, spin-polarised): 18 min on 32 vCPUs (AMD EPYC).", "Our DFT code, r²SCAN+rVV10 single point with independent-particle optics (40 atoms, 32 k-points, 582 bands, k·p interpolation between the k-points, spin-polarised): 5.9 min on 16 vCPUs (AMD EPYC).", "Our DFT code, r²SCAN+rVV10 single point with independent-particle optics (40 atoms, 32 k-points, 1 k-point for the optics, 126 empty bands, spin-polarised): 4.2 min on 16 vCPUs (AMD EPYC).", "Together these used 12 vCPU-hours."]}}